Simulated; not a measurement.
{"formula": "Sr5Zr3F22", "space_group": "P2_12_12", "property": "spin–orbit splittings at the band edges", "method": {"name": "r²SCAN with spin–orbit coupling", "program": "dft", "known_error": "In our tests on 11 semiconductors with no atom heavier than tellurium, r²SCAN's split-off energies were typically 5% under the measured ones (in Carrier and Wei, arXiv:cond-mat/0403409), while its gaps are usually too narrow, and its spin splittings have had only one test against measurement (Sakano et al., arXiv:1205.3005)."}, "notes": ["The bands, and so the gap, were made self-consistent with spin–orbit coupling, with no atom moved.", "Coordinates of k are in the reciprocal axes of the conventional cell.", "The remaining notes are on the crystal's structure and ground state.", "The gap of a halide in r²SCAN is typically 25 to 35% too narrow, by our tests."], "values": {"r²SCAN_gap_without_the_coupling_eV": 6.26, "r²SCAN_gap_with_the_coupling_eV": 6.26, "valence_top_at": "zone-boundary point k = (0, 0, 0.5)", "conduction_bottom_at": "zone-boundary point k = (0, 0, 0.5)", "valence_spin_splitting_meV": 0, "valence_spin_splitting_coefficient_α_eV_Å": "under 0.05", "conduction_spin_splitting_meV": 0, "conduction_spin_splitting_coefficient_α_eV_Å": "under 0.05"}, "structure": {"cell": {"a": 7.643, "b": 10.334, "c": 10.256}, "sites": [["Sr", "2a", 0, 0, 0.0216], ["Sr", "2a", 0, 0, 0.461], ["Sr", "2b", 0, 0.5, 0.9371], ["Sr", "4c", 0.2358, 0.7058, 0.2529], ["Zr", "2b", 0, 0.5, 0.5386], ["Zr", "4c", 0.2463, 0.788, 0.7751], ["F", "4c", 0.0112, 0.7987, 0.8759], ["F", "4c", 0.0281, 0.3425, 0.1237], ["F", "4c", 0.0639, 0.158, 0.2923], ["F", "4c", 0.0672, 0.8471, 0.635], ["F", "4c", 0.088, 0.3895, 0.3702], ["F", "4c", 0.0906, 0.6104, 0.7073], ["F", "4c", 0.2121, 0.3916, 0.6005], ["F", "4c", 0.2139, 0.6069, 0.4735], ["F", "4c", 0.2163, 0.9832, 0.8313], ["F", "4c", 0.2369, 0.8873, 0.1143], ["F", "4c", 0.2409, 0.1541, 0.0737]], "relaxed_in": "r²SCAN", "starting_structure": "a measured one from the Crystallography Open Database"}, "ground_state": {"method": "r²SCAN", "program": "dft", "energy_above_hull_meV_per_atom": 0, "magnetic_order": "none"}, "notes_on_the_results": {"notes": ["Without the coupling, neither edge is a threefold level that lies clear of the other bands, so no split-off energy is given.", "Spins at the valence edge: the band's two branches lie within 1 meV of each other. Near the zone-boundary point k = (0, 0, 0.5) they have no splitting that is linear in k, or one with a coefficient under 0.05 eV Å.", "Spins at the conduction edge: the band's two branches lie within 1 meV of each other. Near the zone-boundary point k = (0, 0, 0.5) they have no splitting that is linear in k, or one with a coefficient under 0.05 eV Å. The fit gives about 0.018, which is too small to be resolved here."]}, "run_times": {"this_property": ["r²SCAN+SOC single point with band energies (60 atoms, 3×3×3 k-mesh, with a search for the band edges over many further k-points): 8.4 min on 16 vCPUs (AMD EPYC)."]}}